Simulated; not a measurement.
{"formula": "SrPt2Ge2", "space_group": "P4/nmm", "property": "relaxed structure and formation energy", "method": {"name": "r²SCAN", "program": "our DFT code", "known_error": "On alloys and other crystals with few anions or none in our tests, it missed measured formation enthalpies by 0.05 eV per atom and volumes by 1.5% on average. Its competing phases and elements may have used one too. Put on one zero, their energies agreed within 0.13 meV per atom in nine of ten, but about one magnetic run in fifty ended in another state."}, "notes": ["A learned potential took the relaxation's first steps, and DFT finished it. No distortion of lower symmetry was looked for, except any that an order of spins or orbitals brings, so the crystal may be unstable against one.", "The values with spin–orbit coupling rest on a further run, with no atom moved. All the others leave it out. In our tests on six compounds, our DFT code and VASP differed by 0.01 eV per atom on average in the coupling's effect on the formation energy.", "The hull is built from a list of measured and predicted phases of these elements, in the same method. Most of those were relaxed by a learned potential and then loosely by DFT, which in a few left the potential's cell as it was.", "In our tests the cohesive energies of 22 transition metals missed by 0.4 eV per atom on average, and a compound carries its elements' errors in proportion.", "The states at the Fermi level are averaged over about 0.1 eV.", "A label such as Pt1 counts that element's sites, in the structure's order.", "The formation energy is relative to fcc Sr (ferromagnetic in r²SCAN, unlike the real metal; the moments lower it by about 8 meV per atom), fcc Pt and diamond Ge."], "values": {"formation_energy_eV_per_atom": -0.848, "energy_above_hull_meV_per_atom": 9, "cohesive_energy_eV_per_atom": 5.03, "band_gap_eV": 0.0, "states_at_fermi_level_per_eV_per_atom": 0.42, "unenhanced_sommerfeld_coefficient_mJ_per_K2_per_mol_of_atoms": 0.98, "density_g_per_cm3": 10.51, "volume_Å3_per_atom": 19.69, "magnetic_order": "none", "formation_energy_with_spin_orbit_eV_per_atom": -0.827, "band_gap_with_spin_orbit_eV": 0.0, "states_at_fermi_level_with_spin_orbit_per_eV_per_atom": 0.42, "dimensions_of_bonding": 3, "is_polar": false, "nearest_neighbours_Å": {"Pt–Ge": 2.53, "Sr–Ge": 3.32}, "neighbours": {"Sr": "8 Ge (4 at 3.32 and 4 at 3.39 Å) and 8 Pt at 3.37 Å [1 more Ge at 3.80 Å]", "Pt1": "4 Ge at 2.54 Å, 4 Pt at 3.13 Å and 4 Sr at 3.37 Å", "Pt2": "5 Ge (4 at 2.53 and 1 at 2.54 Å) and 4 Sr at 3.37 Å", "Ge1": "4 Pt at 2.53 Å, 4 Ge at 3.13 Å and 4 Sr at 3.32 Å", "Ge2": "5 Pt at 2.54 Å and 4 Sr at 3.39 Å [1 more Sr at 3.80 Å]"}, "lowest_mixture_of_other_formulas": [{"formula": "Sr2Pt3Ge5", "space_group": "Ibam", "share_of_atoms": 0.5, "formation_energy_eV_per_atom": -0.756, "structure_is_from": "Alexandria"}, {"formula": "Sr2Pt5Ge3", "space_group": "Ibam", "share_of_atoms": 0.5, "formation_energy_eV_per_atom": -0.825, "structure_is_from": "Alexandria"}], "energy_above_that_mixture_meV_per_atom": -58}, "structure": {"origin_choice": 2, "cell": {"a": 4.426, "c": 10.052}, "sites": [["Sr", "2c", 0.25, 0.25, 0.2533], ["Pt", "2a", 0.75, 0.25, 0], ["Pt", "2c", 0.25, 0.25, 0.6226], ["Ge", "2b", 0.75, 0.25, 0.5], ["Ge", "2c", 0.25, 0.25, 0.8751]], "relaxed_in": "r²SCAN", "before_relaxation": {"source": "a calculated one from the Materials Cloud three-dimensional crystals database, as copied in the data set Massive Atomic Diversity", "space_group": "P4/nmm", "origin_choice": 2, "cell": {"a": 4.36, "c": 10.113}, "sites": [["Sr", "2c", 0.25, 0.25, 0.2536], ["Pt", "2a", 0.75, 0.25, 0], ["Pt", "2c", 0.25, 0.25, 0.6249], ["Ge", "2b", 0.75, 0.25, 0.5], ["Ge", "2c", 0.25, 0.25, 0.8721]]}}, "notes_on_the_results": {"notes": ["The crystal lies 9 meV per atom above another structure of this formula, one built by analogy with a form of CaPt₂Ge₂, in space group P2_1/c. That structure has a formation energy of −0.858 eV per atom and 19.7 Å³ per atom, and is listed with 20 atoms in its primitive cell. On its own mesh of k-points, that structure's gap is zero in r²SCAN.", "The relaxed crystal is itself among the listed phases, one built by analogy with a form of CaPt₂Ge₂.", "No lower state came from starting with parallel or opposed spins."]}, "run_times": {"relaxation_and_ground_state": ["Our DFT code, r²SCAN single point, 9 runs (10 atoms): from 5 s (196 k-points, light settings) to 25 s (192 k-points, spin-polarised, light settings) on 4 vCPUs (AMD EPYC), summing to 1.9 min.", "Our DFT code, r²SCAN single point, 3 runs (20 atoms, spin-polarised, light settings): from 11 s (98 k-points) to 14 s (96 k-points) on 16 vCPUs (AMD EPYC), summing to 39 s.", "Our DFT code, r²SCAN relaxation, 2 runs (10 atoms, 4 steps): 8 s (196 k-points) and 10 s (432 k-points) on 16 vCPUs (AMD EPYC).", "Our DFT code, r²SCAN single point with band energies (10 atoms, 256 k-points, bands at 115 k-points): 12 s on 16 vCPUs (AMD EPYC).", "Our DFT code, r²SCAN single point with density of states (10 atoms, 147 k-points, 1,176-point k-mesh for the density of states): 12 s on 16 vCPUs (AMD EPYC).", "Our DFT code, r²SCAN+SOC single point with density of states (10 atoms, 147 k-points, 1,176-point k-mesh for the density of states): 29 s on 16 vCPUs (AMD EPYC).", "Together these used 37 vCPU-minutes."]}}